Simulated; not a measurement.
{"material": "amorphous Hf₅₉Si₄₁ oxide", "nominal_atomic_percent": {"Hf": 19.67, "O": 66.67, "Si": 13.67}, "how_its_cells_were_made": "The learned potential PET-MAD-S 1.6 cooled 6 melts of about 102 atoms (starting temperature 4200 to 4500 K) at 91 to 98 K/ps, with its pressure corrected to DFT's, to 45% of their starting temperature, and then to 300 K in a few ps. VASP, in r²SCAN+rVV10 without spin, then relaxed each glass's atoms and volume at 0 K. Springs kept the hot anions from pairing. So fast a quench leaves more disorder than a real glass has, and the composition may really crystallise or unmix.", "cell": "Number 6 of 6. One cell's values scatter about the glass's.", "atoms_in_the_cell": {"Hf": 20, "O": 66, "Si": 13}, "structure": {"method": "A learned potential's quench, last relaxed in r²SCAN+rVV10 by our DFT code.", "cubic_cell_side_angstrom": 11.057, "positions_angstrom": {"Hf": [[10.49, 1.86, 3.71], [4.47, 7.41, 0.38], [0.69, 6.96, 1.43], [10.1, 5.77, 4.79], [9.43, 2.95, 6.42], [5.68, 10.13, 6.29], [7.88, 5.06, 7.92], [3.7, 1.49, 1.17], [8.25, 1.76, 9.39], [4.43, 1.37, 4.16], [2.03, 3.17, 9.28], [6.09, 9.71, 3.15], [2.99, 9.02, 2.91], [3.6, 8.69, 8.47], [5.59, 6.97, 5.72], [4.92, 4.42, 2.59], [7.58, 5.33, 11.05], [5.6, 10.84, 9.71], [8.74, 11.03, 1.16], [0.55, 10.78, 9.32]], "O": [[4.75, 5.59, 0.99], [6.32, 4.5, 9.61], [5.21, 2.93, 0.57], [3.27, 7.63, 4.24], [0.38, 0.1, 4.43], [3.97, 3.32, 9.34], [8.87, 1.06, 7.55], [2.18, 9.82, 8.91], [4.95, 8.92, 9.98], [4.1, 0.5, 10.6], [8.2, 6.18, 4.42], [1.55, 5.19, 1.39], [1.64, 7.36, 7.85], [0.63, 7.18, 10.46], [8.95, 3.32, 8.46], [9.08, 6.51, 0.98], [0.93, 8.97, 2.46], [9.79, 10.09, 8.76], [1.41, 5.02, 9.14], [7.11, 5.04, 2.11], [2.17, 2.68, 7.39], [8.52, 1.75, 4.85], [4.82, 8.8, 1.92], [4.68, 10.6, 7.96], [7.3, 3.33, 6.37], [8.2, 3.35, 11.02], [4.45, 10.27, 4.43], [6.21, 1.92, 9.29], [5.0, 0.46, 2.4], [2.34, 11.0, 2.03], [10.57, 0.22, 2.15], [0.81, 1.61, 9.41], [9.09, 2.18, 2.16], [6.05, 1.0, 5.53], [8.91, 9.12, 0.79], [3.77, 2.71, 2.8], [2.71, 7.65, 1.41], [3.29, 5.07, 3.57], [0.59, 10.22, 0.14], [0.86, 2.79, 2.72], [9.44, 4.93, 6.68], [6.46, 8.77, 4.93], [7.37, 10.04, 7.42], [1.02, 0.19, 6.97], [9.81, 10.03, 6.14], [3.2, 7.03, 9.74], [10.4, 7.22, 6.25], [4.01, 5.82, 5.98], [8.55, 5.93, 9.48], [0.2, 2.24, 5.78], [5.97, 2.94, 4.03], [1.47, 6.2, 5.42], [2.2, 2.79, 0.44], [9.65, 1.37, 10.85], [5.71, 6.1, 3.81], [1.23, 8.94, 5.79], [10.77, 3.69, 0.55], [10.85, 6.5, 3.12], [2.79, 1.37, 5.26], [7.61, 10.8, 2.7], [6.71, 6.41, 7.13], [6.76, 7.33, 0.19], [4.58, 8.42, 6.73], [7.37, 7.82, 2.57], [9.97, 3.8, 4.46], [7.41, 0.09, 10.62]], "Si": [[8.94, 10.46, 7.44], [8.1, 7.78, 1.05], [7.22, 6.25, 3.19], [7.01, 2.32, 5.14], [1.14, 3.65, 1.38], [1.62, 1.63, 6.33], [1.62, 6.58, 9.36], [2.99, 6.09, 4.76], [0.32, 10.3, 5.76], [5.39, 3.2, 10.01], [0.89, 7.45, 6.37], [9.5, 2.74, 0.72], [0.81, 10.43, 1.7]]}}, "density": {"method": "The volume that VASP's r²SCAN+rVV10 gave after the learned potential's quench.", "known_error": "It was 4% from the measured density (root mean square) in 45 oxide glasses and dense films.", "g_per_cm3": 6.13}, "thermal_conductivity": {"method": "Calculated by the harmonic theory of Allen and Feldman, in r²SCAN+rVV10 without spin, by our plane-wave PAW DFT code. That relaxed the cell's atoms again at its volume, to 0.003 eV/Å, and found its force constants by perturbation theory, at 500 eV and Γ. They were interpolated to 4×4×4 wavevectors, with the long-ranged forces of the Born charges. A mode's diffusivity sums its couplings to the others by the heat flux, and we gave that sum's delta function a Gaussian's standard deviation of 1.3 meV, which is four spacings of the lower half of the modes. The modes have Bose–Einstein statistics, and the structure is frozen at every temperature. Anharmonicity, the long free paths of sound waves, any electrons' heat and a film's interfaces are left out.", "known_error": "It usually reads low, and it failed its check on films. For about 55 bulk oxide glasses at room temperature, it gave a median 0.8 of the measured value, and 0.65 to 1.1 for eight in ten. About a quarter of those were measured as diffusivities, which we multiplied by our own heat capacities. For 19 oxide and nitride films the median was 0.8 too, but that range was 0.5 to 1.6, and it predicted the changes between one laboratory's films no better than assuming none. In–Zn and In–Ga–Zn oxides read 0.45 to 0.75, and no oxide of Hf or Zr could be checked. Other temperatures are nearly unchecked, and the cold values can be much lower still, as Si₃N₄'s was at 100 K.", "cautions": ["Some of these results are doubtful; see the notes after them."], "at_300_k_w_per_m_k": 0.572, "along_x_y_and_z_at_300_k_w_per_m_k": [0.537, 0.573, 0.605], "by_temperature_w_per_m_k": {"100 K": 0.316, "150 K": 0.413, "200 K": 0.482, "250 K": 0.533, "300 K": 0.572, "400 K": 0.625, "500 K": 0.659, "600 K": 0.68}, "notes_on_the_results": {"cautions": ["In this cell, some interpolated modes away from Γ are imaginary, and are left out."]}}, "dielectric_response": {"method": "Perturbation theory in r²SCAN+rVV10 by our DFT code, on a shifted 2×2×2 mesh, with the ions' part from the harmonic modes at Γ. One soft mode can dominate that part in a cell.", "known_error": "These weren't themselves checked against measurements. In 356 oxide cells both constants were a median 2% above those of a method in VASP, whose static constant erred by about 25% against measured oxides. That one was 1.6 to 1.8 times too high for five of nine films with much La or Zr, and only 0.4 to 0.6 of the four highest measured constants, those of Nb₂O₅, SrTa₂O₆, LaLuO₃ and a bismuth borate.", "electronic_dielectric_constant": 3.28, "static_dielectric_constant": 14.6, "mean_born_charges_e": {"Hf": 4.67, "O": -2.09, "Si": 3.42}}, "run_times": ["r²SCAN+rVV10 relaxation, perturbation theory with a field and Allen–Feldman sums in our DFT code (99 atoms): 715 s on 16 vCPUs (AMD EPYC)."]}